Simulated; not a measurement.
{"formula": "BaCo2SbF8", "space_group": "P-1", "property": "relaxed structure and formation energy", "method": {"name": "r²SCAN+U (U = 2.3 eV on Co)", "program": "dft", "known_error": "On oxides and halides with a U in our tests, it missed measured formation enthalpies by 0.03 eV per atom and volumes by 1% on average. Its competing phases and elements may have used any of our builds. Put on one zero, their energies agreed within 0.13 meV per atom in nine of ten, but about one magnetic run in fifty ended in another state."}, "notes": ["DFT took every step of the relaxation. No distortion of lower symmetry was looked for, except any that an order of spins or orbitals brings, so the crystal may be unstable against one.", "The values with spin–orbit coupling rest on a further run, with no atom moved and the spins started along c. All the others leave it out.", "The hull is built from a list of measured and predicted phases of these elements, in the same method. Most of those were relaxed by a learned potential and then loosely by DFT, which in a few left the potential's cell as it was.", "The energies of the metals with a U, and of O₂, F₂ and Cl₂, each have a shift that is fitted to measured formation enthalpies.", "In our tests on fluorides of Cr and Co, the method favoured the metal's higher valence by about 0.2 eV per metal atom, which bears on the energy above the hull.", "The states at the Fermi level are averaged over about 0.1 eV.", "A label such as F1 counts that element's sites, in the structure's order.", "The formation energy is relative to bcc Ba, Co's fitted energy, rhombohedral Sb and F₂'s fitted energy.", "Our list of phases has no other structure of this formula, so none was compared.", "r²SCAN+U can choose the wrong magnetic order, or give one to a crystal that really has none."], "caution": "Some of these results are doubtful; see the notes after them.", "values": {"formation_energy_eV_per_atom": -2.508, "energy_above_hull_meV_per_atom": 307, "band_gap_eV": 0.0, "states_at_fermi_level_per_eV_per_atom": 0.69, "unenhanced_sommerfeld_coefficient_mJ_per_K2_per_mol_of_atoms": 1.62, "density_g_per_cm3": 4.73, "volume_Å3_per_atom": 15.47, "magnetic_order": "ferromagnetic", "kind_of_order_is_decided_in_this_method": false, "net_moment_μB_per_formula_unit": 5.0, "formation_energy_with_spin_orbit_eV_per_atom": -2.503, "band_gap_with_spin_orbit_eV": 0.0, "states_at_fermi_level_with_spin_orbit_per_eV_per_atom": 0.68, "dimensions_of_bonding": 3, "is_polar": false, "nearest_neighbours_Å": {"Co–F": 2.0, "Sb–F": 2.21, "Ba–F": 2.57}, "neighbours": {"Ba": "8 F at 2.57 to 2.76 Å", "Co": "5 F at 2.00 to 2.18 Å [distorted CoF₅ square pyramid]", "Sb": "8 F (6 at 2.21 to 2.32 and 2 at 2.79 Å)", "F1 and F2": "1 Co at 2.06 to 2.07 Å, 1 Sb at 2.21 to 2.23 Å (Co–F–Sb 114 to 121°) and 1 Ba at 2.75 to 2.76 Å", "F3": "2 Co at 2.14 and 2.18 Å and 2 Sb at 2.32 and 2.79 Å", "F4": "1 Co at 2.00 Å and 2 Ba at 2.57 and 2.65 Å"}, "shortest_distances_of_other_pairs_Å": {"Co–Co": 3.34, "Co–Sb": 3.6, "Ba–Co": 3.83}, "lowest_mixture_of_other_formulas": [{"formula": "BaSbF5", "space_group": "Pbcm", "share_of_atoms": 0.389, "formation_energy_eV_per_atom": -3.29, "structure_is_from": "the Materials Project"}, {"formula": "CoF2", "space_group": "P4_2/mnm", "share_of_atoms": 0.375, "formation_energy_eV_per_atom": -2.363, "structure_is_from": "the Materials Project"}, {"formula": "Ba2Co3F10", "space_group": "C2/m", "share_of_atoms": 0.208, "formation_energy_eV_per_atom": -3.114, "structure_is_from": "Alexandria"}, {"formula": "Sb", "share_of_atoms": 0.028}], "energy_above_that_mixture_meV_per_atom": 307, "lower_form_from_a_second_start": {"space_group": "P-1", "cell": {"a": 4.152, "b": 5.949, "c": 8.101, "alpha": 97.03, "beta": 89.59, "gamma": 101.1}, "sites": [["Ba", "1a", 0, 0, 0], ["Co", "2i", 0.4436, 0.5493, 0.6939], ["Sb", "1b", 0, 0, 0.5], ["F", "2i", 0.0956, 0.237, 0.3018], ["F", "2i", 0.1348, 0.2569, 0.7383], ["F", "2i", 0.3444, 0.6517, 0.4766], ["F", "2i", 0.4188, 0.7304, 0.9129]]}}, "structure": {"cell": {"a": 4.308, "b": 5.279, "c": 8.239, "alpha": 95.67, "beta": 91.18, "gamma": 94.92}, "sites": [["Ba", "1a", 0, 0, 0], ["Co", "2i", 0.4818, 0.534, 0.7033], ["Sb", "1b", 0, 0, 0.5], ["F", "2i", 0.0897, 0.2598, 0.3078], ["F", "2i", 0.134, 0.25, 0.7296], ["F", "2i", 0.4064, 0.7393, 0.4912], ["F", "2i", 0.4575, 0.736, 0.92]], "relaxed_in": "r²SCAN+U (U = 2.3 eV on Co)", "before_relaxation": {"source": "a calculated one from the Alexandria database", "space_group": "P-1", "cell": {"a": 4.442, "b": 5.339, "c": 8.325, "alpha": 96.47, "beta": 91.33, "gamma": 93.98}, "sites": [["Ba", "1a", 0, 0, 0], ["Co", "2i", 0.482, 0.535, 0.7034], ["Sb", "1b", 0, 0, 0.5], ["F", "2i", 0.1129, 0.2428, 0.3085], ["F", "2i", 0.1509, 0.2485, 0.7279], ["F", "2i", 0.3858, 0.7348, 0.4902], ["F", "2i", 0.4564, 0.7358, 0.92]]}}, "notes_on_the_results": {"notes": ["Another state ties with parallel spins, which are shown by convention.", "A second start reached a lower form with another magnetic state, so the kind of order isn't decided.", "Through its 8 F, Ba shares edges with 2 Ba, 2 Co and 2 Sb, and corners with 4 Co. Through its 5 F, Co shares edges with 1 Ba, 1 Co and 2 Sb, and corners with 2 Ba and 2 Sb. Through its 8 F, Sb shares edges with 2 Ba, 4 Co and 2 Sb, and corners with 4 Co.", "Started from a learned potential's guess instead, DFT relaxes the crystal into another form, with space group P-1 and 16.24 Å³ per atom, which is 61 meV per atom lower, and which the energy above the hull doesn't count. That form is antiferromagnetic, with moments of up to 2.59 μB within atomic spheres.", "Neighbours in that form: Ba has 8 F at 2.62 to 2.75 Å. Co has 5 F at 1.97 to 2.08 Å [distorted CoF₅ square pyramid]. Sb has 6 F (2 at 2.25, 2 at 2.31 and 2 at 2.72 Å) [2 more F at 3.08 Å]. F1 and F2 have 1 Co at 2.02 to 2.08 Å, 1 Sb at 2.25 to 2.31 Å (Co–F–Sb 113 to 117°) and 1 Ba at 2.66 to 2.75 Å. F3 has 2 Co at 2.00 and 2.02 Å (104° apart) and 1 Sb at 2.72 Å. F4 has 1 Co at 1.97 Å and 2 Ba at 2.62 and 2.67 Å. The shortest Co–Co distance is 3.17 Å, Co–Sb 3.61 Å and Ba–Co 3.84 Å.", "The other values and the later notes are of the crystal, and not of that form.", "The magnetic order is undecided, since the lowest states are too close to rank with confidence.", "Occupations of the d shells' natural orbitals, out of 1 for each spin, with U = 2.3 eV on Co: Co, majority 1.00 × 3, 0.99 × 2 and minority 0.99 × 2, 0.47, 0.06, 0.03.", "The electrons with a U may settle in several states, and this is the lowest that a search found in this cell.", "Its Fermi level lies about 0.1 eV above a gap of about 2.0 eV, with 1 electron between them for every 12 atoms.", "The crystal comes out as a metal with its U, which suits insulators: a U favours moments, and an order of charges or orbitals that would open a gap can be missed."]}, "run_times": {"relaxation_and_ground_state": ["The learned potential PET-OMat, first guess at the structure, which DFT may not use (12 atoms): 15 s on 4 vCPUs (AMD EPYC).", "r²SCAN+U single point, 12 runs: from 12 s (12 atoms, 112 k-points, light settings) to 31 s (12 atoms, 60 k-points, spin-polarised) on 4 vCPUs (AMD EPYC), summing to 4.1 min.", "r²SCAN+U single point, 58 runs (spin-polarised): from 11 s (12 atoms, 112 k-points, light settings) to 3.8 min (24 atoms, 280 k-points) on 16 vCPUs, summing to 25 min.", "r²SCAN+U search for the lowest filling of the orbitals, 4 runs (spin-polarised, light settings): from 23 s to 2.3 min (both of those: 12 atoms, 18 k-points) on 4 vCPUs (AMD EPYC), summing to 4.6 min.", "r²SCAN+U relaxation, 6 runs (spin-polarised): from 22 s (12 atoms, 80 k-points, 6 steps) to 52 s (12 atoms, 192 k-points, 7 steps) on 16 vCPUs (AMD EPYC), summing to 3.4 min.", "r²SCAN+U single point with band energies, 3 runs (12 atoms, 560 k-points, spin-polarised): from 39 s (bands at 54 k-points) to 90 s (bands at 621 k-points) on 16 vCPUs (AMD EPYC), summing to 3.0 min.", "r²SCAN+U single point with density of states (12 atoms, 108 k-points, 864-point k-mesh for the density of states, spin-polarised): 26 s on 16 vCPUs (AMD EPYC).", "r²SCAN+U+SOC single point with density of states (12 atoms, 108 k-points, 864-point k-mesh for the density of states): 11 min on 16 vCPUs (AMD EPYC).", "Together these used 12 vCPU-hours."]}}